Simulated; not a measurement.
{"formula": "Rb3Tl2Br5", "space_group": "C2/m", "property": "spin–orbit splittings at the band edges", "method": {"name": "r²SCAN with spin–orbit coupling", "program": "dft", "known_error": "In our tests on 11 semiconductors with no atom heavier than tellurium, r²SCAN's split-off energies were typically 5% under the measured ones (in Carrier and Wei, arXiv:cond-mat/0403409), while its gaps are usually too narrow, and its spin splittings have had only one test against measurement (Sakano et al., arXiv:1205.3005)."}, "notes": ["The bands, and so the gap, were made self-consistent with spin–orbit coupling, with no atom moved.", "The crystal has an inversion, which with time reversal keeps every level twofold, so no band's spins are split.", "Coordinates of k are in the reciprocal axes of the conventional cell.", "The remaining notes are on the crystal's structure and ground state.", "Without spin–orbit coupling, the gap in r²SCAN+rVV10 of a halide of Tl or Pb is typically about 10% too narrow.", "With spin–orbit coupling a gap in r²SCAN+rVV10 is usually too narrow, so it needn't be nearer the real one than the gap without."], "caution": "Some of these results are doubtful; see the notes after them.", "structure": {"cell": {"a": 15.809, "b": 4.779, "c": 11.651, "beta": 119.36}, "sites": [["Rb", "2a", 0, 0, 0], ["Rb", "4i", 0.2015, 0, 0.7955], ["Tl", "4i", 0.4014, 0, 0.5978], ["Br", "2c", 0, 0, 0.5], ["Br", "4i", 0.1973, 0, 0.3074], ["Br", "4i", 0.4009, 0, 0.1044]], "relaxed_in": "r²SCAN+rVV10", "starting_structure": "a calculated one from the Alexandria database"}, "values": {"r²SCAN_gap_without_the_coupling_eV": 3.74, "r²SCAN_gap_with_the_coupling_eV": 3.42, "valence_top_at": "near k = (0.42, 0.5, 0)", "conduction_bottom_at": "near k = (1.08, 0, −0.25)", "valence_spin_splitting_meV": 0, "valence_spin_splitting_coefficient_α_eV_Å": 0, "conduction_spin_splitting_meV": 0, "conduction_spin_splitting_coefficient_α_eV_Å": 0}, "ground_state": {"method": "r²SCAN+rVV10", "program": "dft", "energy_above_hull_meV_per_atom": 18, "magnetic_order": "none"}, "notes_on_the_results": {"notes": ["Without the coupling, the conduction edge at the zone-boundary point k = (1, 0, 0) has three levels within 1.05 eV. With it, the second pair of levels there lies 916 meV higher than the first, and the third 1.24 eV higher. The closest fit to one threefold level has a split-off energy of 538 meV. That doesn't count as a value, since levels so far apart may be unrelated, and fit by chance.", "Without the coupling, the valence edge isn't a threefold level that lies clear of the other bands, so it gets no split-off energy."]}, "run_times": {"this_property": ["r²SCAN single point, 2 runs (10 atoms): 10 s (30 k-points) and 26 s (108 k-points) on 4 vCPUs (Intel Xeon).", "r²SCAN single point with band energies (10 atoms, 30 k-points, bands at 65 k-points): 4 s on 16 vCPUs (AMD EPYC).", "r²SCAN single point with band energies (10 atoms, 30 k-points, bands at 28 k-points): 21 s on 4 vCPUs (Intel Xeon).", "r²SCAN+SOC single point with band energies (10 atoms, 30 k-points, with a search for the band edges over many further k-points): 20 s on 16 vCPUs (Intel Xeon).", "Together these used 10 vCPU-minutes."]}}